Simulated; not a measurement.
{"material": "amorphous C₅₃H₁₉Si₁₉O₉ at 2.348 g/cm³", "nominal_atomic_percent": {"C": 53.0, "H": 19.0, "O": 9.0, "Si": 19.0}, "how_its_cells_were_made": "Learned potentials (NEPs) cooled 6 melts of about 116 atoms (starting temperature 4000 K) at 8.8 to 140 K/ps, at the stated density. Of several coolings of each, the amorphous one of lowest energy was annealed by the learned potential PET-MAD. The amorphous ones were 4 from NEP89. VASP, in r²SCAN+rVV10 without spin, then relaxed each glass's atoms at 0 K. Springs hindered gas molecules from forming while it was hot, and O from bonding to C or H. The density is an input. So fast a quench leaves far more dangling bonds than a real film has, and the composition may really crystallise or unmix.", "cell": "Number 1 of 4. One cell's values scatter about the glass's.", "atoms_in_the_cell": {"C": 61, "H": 22, "O": 10, "Si": 22}, "structure": {"method": "A learned potential's quench, last relaxed in r²SCAN+rVV10 by our DFT code.", "cubic_cell_side_angstrom": 10.272, "positions_angstrom": {"C": [[8.42, 7.12, 8.09], [6.14, 6.93, 7.34], [2.94, 10.27, 0.7], [8.52, 4.39, 9.47], [9.52, 7.56, 9.01], [5.88, 6.86, 3.95], [3.48, 0.78, 8.52], [2.41, 5.35, 5.78], [6.19, 0.52, 2.34], [6.02, 1.3, 7.0], [2.25, 3.88, 5.25], [6.71, 9.98, 0.13], [0.31, 5.06, 7.36], [0.84, 1.62, 8.76], [3.06, 7.58, 10.16], [0.65, 3.26, 1.8], [6.91, 3.06, 1.53], [9.37, 7.17, 0.09], [0.83, 3.86, 7.82], [6.77, 9.15, 8.17], [5.81, 1.66, 3.1], [6.03, 7.98, 6.26], [7.49, 1.96, 0.86], [6.0, 7.09, 2.55], [6.98, 7.7, 8.51], [5.46, 1.48, 4.42], [2.08, 1.38, 7.94], [5.7, 0.19, 4.93], [3.84, 8.7, 9.42], [4.15, 3.39, 7.31], [5.99, 9.47, 2.8], [2.67, 0.51, 3.73], [6.46, 6.25, 0.25], [4.87, 6.23, 7.86], [5.95, 2.94, 2.53], [6.57, 7.57, 9.95], [6.36, 1.39, 8.43], [0.89, 9.46, 9.17], [6.04, 0.14, 6.29], [0.22, 0.51, 9.39], [6.81, 0.72, 1.09], [0.23, 8.35, 8.41], [6.17, 8.37, 1.96], [9.38, 0.7, 10.19], [0.2, 2.87, 8.69], [9.11, 3.02, 9.37], [6.71, 10.26, 9.01], [6.45, 8.63, 0.55], [5.82, 6.05, 1.57], [2.31, 1.86, 3.15], [5.03, 4.07, 2.97], [5.8, 9.29, 4.19], [5.87, 7.97, 4.82], [6.32, 9.19, 6.86], [4.51, 4.45, 0.36], [5.05, 4.93, 1.7], [8.68, 1.92, 0.03], [1.05, 5.96, 6.39], [4.01, 3.03, 0.15], [3.54, 10.02, 9.63], [1.16, 2.02, 2.46]], "H": [[8.58, 5.37, 1.9], [3.52, 1.33, 5.92], [0.51, 3.06, 0.73], [0.51, 1.15, 2.33], [2.48, 0.97, 0.81], [7.2, 4.05, 1.26], [2.92, 2.97, 0.04], [3.87, 0.25, 7.65], [1.77, 0.61, 7.24], [9.02, 10.14, 0.5], [2.33, 5.13, 9.25], [2.65, 6.0, 4.93], [1.24, 3.73, 4.84], [9.93, 3.51, 2.18], [1.76, 9.7, 8.58], [2.29, 7.34, 3.35], [8.58, 7.56, 7.1], [6.78, 6.12, 6.96], [4.25, 2.38, 1.0], [3.68, 10.11, 1.48], [2.56, 10.02, 2.95], [3.68, 0.46, 4.06]], "O": [[0.49, 9.31, 3.85], [8.48, 10.18, 4.71], [9.02, 5.07, 4.85], [1.8, 8.99, 6.03], [0.44, 1.06, 5.44], [8.87, 8.59, 2.46], [8.48, 2.54, 4.72], [9.15, 7.63, 5.03], [7.92, 3.87, 6.93], [8.71, 1.35, 7.0]], "Si": [[10.14, 7.91, 1.55], [3.45, 7.44, 8.24], [7.91, 2.41, 7.93], [1.4, 7.76, 7.11], [4.22, 5.08, 6.55], [8.32, 5.73, 0.47], [2.32, 3.03, 6.99], [3.15, 3.52, 3.51], [10.12, 6.27, 4.91], [5.64, 5.12, 9.3], [8.84, 5.28, 7.96], [5.71, 5.05, 4.54], [7.87, 3.99, 5.18], [1.72, 8.84, 0.48], [4.75, 2.18, 6.02], [2.99, 5.7, 0.19], [1.42, 10.11, 4.9], [1.86, 4.71, 2.02], [4.63, 2.26, 8.82], [9.21, 8.91, 4.01], [9.1, 1.22, 5.45], [1.05, 6.57, 2.99]]}}, "density": {"method": "It's an input.", "g_per_cm3": 2.35}, "pressure": {"method": "The static pressure at that density, in r²SCAN+rVV10 by our DFT code.", "known_error": "It was within 1.5 GPa of VASP's in 19 films. It depends on the quench, and isn't a prediction of a deposited film's stress.", "gpa": 1.4}, "thermal_conductivity": {"method": "Calculated by the harmonic theory of Allen and Feldman, in r²SCAN+rVV10 without spin, by our plane-wave PAW DFT code. That relaxed the cell's atoms again at its volume, to 0.003 eV/Å, and found its force constants by perturbation theory, at 500 eV and the k-point (¼, ¼, ¼). They were interpolated to 4×4×4 wavevectors. The long-ranged forces of the Born charges are left out in this cell, where the filled and empty levels at that k-point, which may be a defect's, lie within 0.5 eV, and the levels there are smeared by 0.05 eV. A mode's diffusivity sums its couplings to the others by the heat flux, and we gave that sum's delta function a Gaussian's standard deviation of 2.1 meV, which is four spacings of the lower half of the modes. The modes have Bose–Einstein statistics, and the structure is frozen at every temperature. Anharmonicity, the long free paths of sound waves, any electrons' heat and a film's interfaces are left out.", "known_error": "It failed its check, and can read far too low. For 17 films of silicon nitride, silicon and carbon at room temperature, it gave a median 0.7 of the measured value, and 0.4 to 1.0 for eight in ten. It told them apart no better than one constant does. Hydrogenated silicon came out at a third of the measured value, and a bulk diamond-like carbon at under a tenth. Three carbon films read 0.8 to 1.5 at room temperature, and 0.4 to 0.9 at 100 K.", "cautions": ["Some of these results are doubtful; see the notes after them."], "at_300_k_w_per_m_k": 1.1, "along_x_y_and_z_at_300_k_w_per_m_k": [0.691, 1.32, 1.3], "by_temperature_w_per_m_k": {"100 K": 0.42, "150 K": 0.658, "200 K": 0.846, "250 K": 0.992, "300 K": 1.1, "400 K": 1.26, "500 K": 1.36, "600 K": 1.42}, "notes_on_the_results": {"cautions": ["In this cell, halving or doubling the Gaussian changes the value at 100 K by 13%."]}}, "notes_on_the_results": {"remarks": ["2 of the 6 melts ended with crystallites or stacked layers, and are left out."]}, "run_times": ["r²SCAN+rVV10 relaxation, perturbation theory and Allen–Feldman sums in our DFT code (115 atoms): 368 s on 16 vCPUs (AMD EPYC)."]}